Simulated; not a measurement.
{"formula": "Cu2HgSnS4", "space_group": "I-42m", "property": "point defect", "of": {"defect": "Sb on Sn's site"}, "method": {"name": "HSE06 supercell at one k-point, with the atoms held where r²SCAN left them after a search in PBEsol, and corrected for its size", "program": "VASP 6.6.1, with our DFT code for the band gap and the permittivities, and pydefect 0.10.1 for the correction", "known_error": "Twenty donors' levels were 0.13 eV from measured ones on average, but the eight deeper than 0.1 eV were 0.3 off and the worst 1.2; those tests had no host whose gap r²SCAN closes."}, "notes": ["Only the nearest neighbours are listed, so longer bonds may be left out.", "The remaining notes are on the crystal's structure and ground state.", "r²SCAN puts Cu's and Ag's filled d levels too high, so such a compound's gap is typically 0.6 to 1.1 eV too narrow, and can close."], "caution": "Some of these results are doubtful; see the notes after them.", "values": {"host_band_gap_eV": 0.69, "stable_charges": [1, 0], "further_charges_may_be_stable": true, "transition_levels": [{"charges": "+1/0", "above_valence_band_eV": null, "below_conduction_band_eV": null}]}, "structure": {"cell": {"a": 5.587, "c": 10.934}, "sites": [["Cu", "4d", 0, 0.5, 0.25], ["Hg", "2a", 0, 0, 0], ["Sn", "2b", 0, 0, 0.5], ["S", "8i", 0.2399, 0.2399, 0.3588]], "relaxed_in": "r²SCAN", "starting_structure": "a calculated one from the Materials Project"}, "ground_state": {"method": "r²SCAN", "program": "our DFT code", "energy_above_hull_meV_per_atom": 6, "magnetic_order": "none"}, "notes_on_the_results": {"notes": ["Charges from +1 to −1 were calculated, in a supercell of 48 atoms whose images lie 10.4 Å apart. There, at one mean-value k-point, away from Γ, VASP relaxed nine defect structures with PBEsol, and then, with r²SCAN, the best at each charge that the defect held. A relaxation stops, often at its first step in the second functional, once it is predicted to gain under 4 meV more in the first or 8 meV in the second, and that gain is counted. One that runs out of steps may have up to 50 meV left. The size correction (after Kumagai and Oba) uses a static permittivity of 18.3 to 18.4 by axis, from our DFT code's perturbation theory with r²SCAN. That functional gives this crystal next to no gap, so the permittivity is a rough one, from a coarse k-mesh that avoids the points of high symmetry.", "VASP then ran HSE06 on three of the defect's structures and on the perfect cell, with the atoms held. Those are the states that were stable in r²SCAN or might become so, and the hybrid hasn't tested any other charge. The valence-band top is the perfect cell's highest level, moved by r²SCAN's step from its k-point to the true top, and the gap of 0.7 eV is HSE06's by our DFT code. Spin–orbit coupling is left out, and may narrow that gap by up to a few tenths of an eV.", "As the Fermi level rises through the gap, the defect's charge goes from +1 to 0. (+1/0) isn't settled: at a charge of 0, not every starting structure settled in the search for a distortion that traps its electron. It isn't known whether the defect can turn negative.", "Counting from the valence-band top, the study from r²SCAN's energies, in the same gap, has (+1/0) at 0.68 eV.", "At a charge of +1, it has 4 S at 2.45 Å, where Sn had 4 S at 2.44 Å.", "These further numbers aren't settled. By HSE06's own states, at +1, 0 and −1, (+1/0) lies 0.11 eV inside the conduction band.", "In r²SCAN the crystal's bands meet or nearly do, so its step to the valence-band top is rough."]}, "run_times": {"this_property": ["Our DFT code, r²SCAN single point (8 atoms, 75 k-points): 6 s on 4 vCPUs (AMD EPYC).", "Our DFT code, HSE06 single point with band energies, 2 runs (8 atoms, 5×5×5 k-mesh): 45 s (bands at 1 k-point) and 64 s (bands at 3 k-points) on 16 vCPUs (AMD EPYC).", "Our DFT code, HSE06 single point (8 atoms, 5×5×5 k-mesh): 38 s on 16 vCPUs (AMD EPYC).", "Our DFT code, r²SCAN single point with band energies (8 atoms, 147 k-points, bands at 4 k-points): 13 s on 4 vCPUs (Intel Xeon).", "Our DFT code, r²SCAN DFPT permittivity and Born charges with their ground state (8 atoms, 75 k-points): 9.5 min on 4 vCPUs (AMD EPYC).", "Our DFT code, r²SCAN DFPT Γ-point phonons with their ground state (8 atoms, 75 k-points): 7.8 min on 16 vCPUs (AMD EPYC).", "pydefect, finite-size charge corrections, 10 runs: 2 to 3 s each on 4 vCPUs (AMD EPYC), summing to 26 s.", "Its runs, timed or not, include those on the perfect crystal, and the semilocal search for the defect's structures."]}}